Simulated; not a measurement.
{"formula": "Na3Ca2PaSe6", "space_group": "C2/m", "property": "band gap", "method": {"name": "HSE06, without phonons or spin–orbit coupling, but for the values that name the coupling", "program": "dft", "known_error": "In our three tests on gaps that end in an empty f level, HSE06 without spin–orbit coupling lay 0 to 1.1 eV above the measured optical gap."}, "notes": ["HSE06's band edges were sought on its k-mesh, at points where the ground state's bands lie at or near their edges, and where its own levels pointed to a narrower gap. So a place that symmetry doesn't fix is usually taken from those bands, and is only rough.", "The change that spin–orbit coupling makes to the gap is from HSE06 made self-consistent with it.", "Coordinates of k are in the reciprocal axes of the conventional cell.", "The remaining notes are on the crystal's structure and ground state.", "Few compounds of Pa have been made, so a missing competing phase is likelier than usual."], "values": {"band_gap_eV": 2.96, "gap_type": "indirect", "valence_top_at": "near k = (0.29, 0.34, −0.18)", "conduction_bottom_at": "zone-boundary point k = (0, 1, 0.5)", "least_direct_gap_eV": 3.02, "least_direct_gap_at": "zone-boundary point k = (0, 1, 0.5)", "band_gap_with_spin_orbit_eV": 2.84, "gap_type_with_spin_orbit": "indirect, but nearly direct", "least_direct_gap_with_spin_orbit_eV": 2.87}, "structure": {"cell": {"a": 7.218, "b": 12.5, "c": 7.239, "beta": 109.48}, "sites": [["Na", "2a", 0, 0, 0], ["Na", "4g", 0, 0.3301, 0], ["Ca", "4h", 0, 0.1665, 0.5], ["Pa", "2d", 0, 0.5, 0.5], ["Se", "4i", 0.2613, 0, 0.7323], ["Se", "8j", 0.2368, 0.3413, 0.7346]], "relaxed_in": "r²SCAN+rVV10", "starting_structure": "a calculated one from the Alexandria database"}, "ground_state": {"method": "r²SCAN+rVV10", "program": "dft", "energy_above_hull_meV_per_atom": 0, "band_gap_eV": 1.99, "band_gap_with_spin_orbit_eV": 1.85, "magnetic_order": "none"}, "run_times": {"this_property": ["HSE06 single point with band energies, 2 runs (12 atoms): 61 s (18 k-points, bands at 3 k-points) and 2.0 min (36 k-points, bands at 6 k-points) on 16 vCPUs (Intel Xeon).", "HSE06+SOC single point with band energies (12 atoms, 18 k-points, bands at 3 k-points): 4.0 min on 32 vCPUs (Intel Xeon).", "Together these used 2.9 vCPU-hours."]}}